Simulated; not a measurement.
{"formula": "BaGa2Si2O8", "space_group": "P2_1/c", "property": "band gap", "method": {"name": "HSE06, without phonons or spin–orbit coupling, but for the values that name the coupling", "program": "dft"}, "notes": ["Coordinates of k are in the reciprocal axes of the conventional cell."], "structure": {"cell": {"a": 8.637, "b": 9.747, "c": 9.165, "beta": 90.41}, "sites": [["Ba", "4e", 0.248, 0.0875, 0.1054], ["Ga", "4e", 0.0756, 0.6894, 0.0619], ["Ga", "4e", 0.4302, 0.0784, 0.7225], ["Si", "4e", 0.0613, 0.0856, 0.7358], ["Si", "4e", 0.4432, 0.6988, 0.0691], ["O", "4e", 0.0003, 0.0673, 0.3039], ["O", "4e", 0.0509, 0.6346, 0.631], ["O", "4e", 0.0552, 0.1875, 0.5965], ["O", "4e", 0.2366, 0.0885, 0.8032], ["O", "4e", 0.2735, 0.6543, 0.0123], ["O", "4e", 0.4324, 0.1888, 0.5634], ["O", "4e", 0.4471, 0.6421, 0.6262], ["O", "4e", 0.4975, 0.0961, 0.3003]], "relaxed_in": "r²SCAN", "starting_structure": "a guess, made by putting other elements into another crystal's structure, and relaxing or resizing it with learned potentials"}, "values": {"band_gap_eV": 6.07, "gap_type": "direct", "valence_top_at": "Γ", "conduction_bottom_at": "Γ", "least_direct_gap_eV": 6.07, "band_gap_with_spin_orbit_eV": 6.07}, "ground_state": {"method": "r²SCAN", "program": "dft", "energy_above_hull_meV_per_atom": 0, "band_gap_eV": 4.88, "magnetic_order": "none"}, "notes_on_the_results": {"notes": ["The valence bands are as high at the zone-boundary point k = (0.5, 0.5, 0), to within 0.01 eV.", "Spin–orbit coupling doesn't change the gap in r²SCAN on this structure, and so is taken not to change HSE06's."], "on_the_method": {"known_error": "In our tests on 19 crystals other than halides to which it gave over 6 eV, HSE06 missed the measured gap, mostly an edge of absorption, by 0.65 eV on average, and was usually too narrow."}}, "run_times": {"this_property": ["HSE06 single point with band energies (52 atoms, 8 k-points, bands at 4 k-points): 33 s on 32 vCPUs (AMD EPYC).", "r²SCAN+SOC single point with band energies (52 atoms, 16 k-points, with a search for the band edges over many further k-points): 69 s on 16 vCPUs (AMD EPYC).", "Together these used 36 vCPU-minutes.", "Of these, the runs added for a study of the band edges with spin–orbit coupling (methods run: r²SCAN+SOC) used 18 vCPU-minutes.", "A calculation may also rest on runs that weren't added for it."]}}